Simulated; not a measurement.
{"series": "on α-cristobalite SiO₂(101) with 4.9 single silanols per nm²: H₂O replaces one Cl of grafted MoCl₅ after another", "what_changes": "the number of ligands already replaced", "about": "These values are gathered from the members' own records, and the series may have further members that aren't given here. A pair of members is compared in the methods that have both. The methods disagree on it if two put it in opposite orders, each by more than any stated margin, and it's otherwise too close to tell if one is within that margin. Signs are counted likewise. A percentage is null where the mean size is within the margin. Agreement between methods doesn't show that they're right.", "quantities": [{"quantity": "the barrier from the lowest earlier minimum on the surface to the saddle, in eV", "methods_and_checks": ["Plane-wave PAW DFT on slabs in the DFT code, with no zero-point terms. A learned potential proposed the structures, r²SCAN+rVV10 converged them, and any other method is a single point on those. This sort of step missed our check against measurements. Against 4 measured apparent activation energies, of silanes with silica's OH and of water with Al–CH₃, with zero-point terms added, r²SCAN+rVV10 was off by 0.27 eV on average (31% of their mean size), and too low in 2. On the same structures the error was 0.26 eV (30%) in HSE06-D3(BJ), 0.28 eV (33%) in rev-vdW-DF2, 0.48 eV (56%) in RPBE. Of 5 differences over 0.3 eV between those cases, r²SCAN+rVV10 had the right sign in 3, and was off by 0.45 eV (55%) on average. One reference was measured in supercritical CO₂, and one is our slope through two measured rates. No barrier of a metal precursor, or on a nitride, was checked. As a rough test of energies, one molecule's ligand exchanges in r²SCAN+rVV10 released this share of a whole cycle's measured heat, which includes the film's condensation: 72% for Al₂O₃. RPBE has no dispersion term, so can put a state that dispersion binds, as it does a large adsorbed molecule, far too high. The methods' agreement is therefore also counted without it. A value “on a cluster” is a hybrid's on the slab, corrected to the named method on a cluster that is cut from it, and so isn't independent of that hybrid's."], "members": [{"member": "0", "note": "Its own record lists a doubt.", "r²SCAN+rVV10": 1.02, "CCSD(T) on a cluster": 1.12, "HSE06-D3(BJ)": 1.01, "rev-vdW-DF2": 0.93, "RPBE": 0.86, "ωB97M-V on a cluster": 1.07}, {"member": "1", "r²SCAN+rVV10": 0.97, "CCSD(T) on a cluster": 1.1, "HSE06-D3(BJ)": 1.02, "rev-vdW-DF2": 0.9, "RPBE": 0.75, "ωB97M-V on a cluster": 1.08}, {"member": "2", "note": "Its own record lists a doubt.", "r²SCAN+rVV10": 0.91, "CCSD(T) on a cluster": 0.98, "HSE06-D3(BJ)": 0.85, "rev-vdW-DF2": 0.87, "RPBE": 0.6, "ωB97M-V on a cluster": 0.99}], "agreement": {"margin": 0.03, "all methods but CCSD(T) on a cluster and RPBE and ωB97M-V on a cluster": {"on_each_member's_sign": {"agree": 3, "disagree": 0}, "on_each_pair's_order": {"agree": 1, "disagree": 0, "too_close_to_tell": 2}}, "all methods": {"on_each_member's_sign": {"agree": 3, "disagree": 0}, "on_each_pair's_order": {"agree": 1, "disagree": 0, "too_close_to_tell": 2}}, "HSE06-D3(BJ) against r²SCAN+rVV10": {"on_each_member's_sign": {"agree": 3, "disagree": 0}, "on_each_pair's_order": {"agree": 2, "disagree": 0, "too_close_to_tell": 1}, "mean_difference": -0.00667, "mean_absolute_difference_as_percent_of_the_mean_size": 4.1, "mean_absolute_difference_in_changes_between_members_as_percent_of_their_mean_size": 100.0}, "rev-vdW-DF2 against r²SCAN+rVV10": {"on_each_member's_sign": {"agree": 3, "disagree": 0}, "on_each_pair's_order": {"agree": 1, "disagree": 0, "too_close_to_tell": 2}, "mean_difference": -0.0667, "mean_absolute_difference_as_percent_of_the_mean_size": 6.9, "mean_absolute_difference_in_changes_between_members_as_percent_of_their_mean_size": 45.5}, "CCSD(T) on a cluster against r²SCAN+rVV10": {"on_each_member's_sign": {"agree": 3, "disagree": 0}, "on_each_pair's_order": {"agree": 2, "disagree": 0, "too_close_to_tell": 1}, "mean_difference": 0.1, "mean_absolute_difference_as_percent_of_the_mean_size": 10.3, "mean_absolute_difference_in_changes_between_members_as_percent_of_their_mean_size": 54.5}, "RPBE against r²SCAN+rVV10": {"on_each_member's_sign": {"agree": 3, "disagree": 0}, "on_each_pair's_order": {"agree": 3, "disagree": 0}, "mean_difference": -0.23, "mean_absolute_difference_as_percent_of_the_mean_size": 23.8, "mean_absolute_difference_in_changes_between_members_as_percent_of_their_mean_size": 136.4}, "ωB97M-V on a cluster against r²SCAN+rVV10": {"on_each_member's_sign": {"agree": 3, "disagree": 0}, "on_each_pair's_order": {"agree": 2, "disagree": 0, "too_close_to_tell": 1}, "mean_difference": 0.08, "mean_absolute_difference_as_percent_of_the_mean_size": 8.3, "mean_absolute_difference_in_changes_between_members_as_percent_of_their_mean_size": 54.5}}}, {"quantity": "the largest rise on the whole way from the reactants to the products, any desorption included, in eV", "methods_and_checks": ["Plane-wave PAW DFT on slabs in the DFT code, with no zero-point terms. A learned potential proposed the structures, r²SCAN+rVV10 converged them, and any other method is a single point on those. This sort of step missed our check against measurements. Against 4 measured apparent activation energies, of silanes with silica's OH and of water with Al–CH₃, with zero-point terms added, r²SCAN+rVV10 was off by 0.27 eV on average (31% of their mean size), and too low in 2. On the same structures the error was 0.26 eV (30%) in HSE06-D3(BJ), 0.28 eV (33%) in rev-vdW-DF2, 0.48 eV (56%) in RPBE. Of 5 differences over 0.3 eV between those cases, r²SCAN+rVV10 had the right sign in 3, and was off by 0.45 eV (55%) on average. One reference was measured in supercritical CO₂, and one is our slope through two measured rates. No barrier of a metal precursor, or on a nitride, was checked. As a rough test of energies, one molecule's ligand exchanges in r²SCAN+rVV10 released this share of a whole cycle's measured heat, which includes the film's condensation: 72% for Al₂O₃. RPBE has no dispersion term, so can put a state that dispersion binds, as it does a large adsorbed molecule, far too high. The methods' agreement is therefore also counted without it. A value “on a cluster” is a hybrid's on the slab, corrected to the named method on a cluster that is cut from it, and so isn't independent of that hybrid's."], "members": [{"member": "0", "note": "Its own record lists a doubt.", "r²SCAN+rVV10": 1.3, "CCSD(T) on a cluster": 1.16, "HSE06-D3(BJ)": 1.19, "rev-vdW-DF2": 1.18, "RPBE": 0.86, "ωB97M-V on a cluster": 1.14}, {"member": "1", "r²SCAN+rVV10": 1.4, "CCSD(T) on a cluster": 1.3, "HSE06-D3(BJ)": 1.32, "rev-vdW-DF2": 1.25, "RPBE": 0.75, "ωB97M-V on a cluster": 1.32}, {"member": "2", "note": "Its own record lists a doubt.", "r²SCAN+rVV10": 1.26, "CCSD(T) on a cluster": 1.16, "HSE06-D3(BJ)": 1.17, "rev-vdW-DF2": 1.14, "RPBE": 0.6, "ωB97M-V on a cluster": 1.21}], "agreement": {"margin": 0.03, "all methods but CCSD(T) on a cluster and RPBE and ωB97M-V on a cluster": {"on_each_member's_sign": {"agree": 3, "disagree": 0}, "on_each_pair's_order": {"agree": 2, "disagree": 0, "too_close_to_tell": 1}}, "all methods": {"on_each_member's_sign": {"agree": 3, "disagree": 0}, "on_each_pair's_order": {"agree": 1, "disagree": 2}}, "HSE06-D3(BJ) against r²SCAN+rVV10": {"on_each_member's_sign": {"agree": 3, "disagree": 0}, "on_each_pair's_order": {"agree": 2, "disagree": 0, "too_close_to_tell": 1}, "mean_difference": -0.0933, "mean_absolute_difference_as_percent_of_the_mean_size": 7.1, "mean_absolute_difference_in_changes_between_members_as_percent_of_their_mean_size": 21.4}, "rev-vdW-DF2 against r²SCAN+rVV10": {"on_each_member's_sign": {"agree": 3, "disagree": 0}, "on_each_pair's_order": {"agree": 3, "disagree": 0}, "mean_difference": -0.13, "mean_absolute_difference_as_percent_of_the_mean_size": 9.8, "mean_absolute_difference_in_changes_between_members_as_percent_of_their_mean_size": 21.4}, "CCSD(T) on a cluster against r²SCAN+rVV10": {"on_each_member's_sign": {"agree": 3, "disagree": 0}, "on_each_pair's_order": {"agree": 2, "disagree": 0, "too_close_to_tell": 1}, "mean_difference": -0.113, "mean_absolute_difference_as_percent_of_the_mean_size": 8.6, "mean_absolute_difference_in_changes_between_members_as_percent_of_their_mean_size": 28.6}, "RPBE against r²SCAN+rVV10": {"on_each_member's_sign": {"agree": 3, "disagree": 0}, "on_each_pair's_order": {"agree": 2, "disagree": 1}, "mean_difference": -0.583, "mean_absolute_difference_as_percent_of_the_mean_size": 44.2, "mean_absolute_difference_in_changes_between_members_as_percent_of_their_mean_size": 157.1}, "ωB97M-V on a cluster against r²SCAN+rVV10": {"on_each_member's_sign": {"agree": 3, "disagree": 0}, "on_each_pair's_order": {"agree": 2, "disagree": 1}, "mean_difference": -0.0967, "mean_absolute_difference_as_percent_of_the_mean_size": 7.3, "mean_absolute_difference_in_changes_between_members_as_percent_of_their_mean_size": 78.6}}}, {"quantity": "the saddle's energy from the gas, in eV", "methods_and_checks": ["Plane-wave PAW DFT on slabs in the DFT code, with no zero-point terms. A learned potential proposed the structures, r²SCAN+rVV10 converged them, and any other method is a single point on those. This sort of step missed our check against measurements. Against 4 measured apparent activation energies, of silanes with silica's OH and of water with Al–CH₃, with zero-point terms added, r²SCAN+rVV10 was off by 0.27 eV on average (31% of their mean size), and too low in 2. On the same structures the error was 0.26 eV (30%) in HSE06-D3(BJ), 0.28 eV (33%) in rev-vdW-DF2, 0.48 eV (56%) in RPBE. Of 5 differences over 0.3 eV between those cases, r²SCAN+rVV10 had the right sign in 3, and was off by 0.45 eV (55%) on average. One reference was measured in supercritical CO₂, and one is our slope through two measured rates. No barrier of a metal precursor, or on a nitride, was checked. As a rough test of energies, one molecule's ligand exchanges in r²SCAN+rVV10 released this share of a whole cycle's measured heat, which includes the film's condensation: 72% for Al₂O₃. RPBE has no dispersion term, so can put a state that dispersion binds, as it does a large adsorbed molecule, far too high. The methods' agreement is therefore also counted without it. A value “on a cluster” is a hybrid's on the slab, corrected to the named method on a cluster that is cut from it, and so isn't independent of that hybrid's."], "members": [{"member": "0", "note": "Its own record lists a doubt.", "r²SCAN+rVV10": -0.12, "CCSD(T) on a cluster": 0.1, "HSE06-D3(BJ)": 0.04, "rev-vdW-DF2": -0.05, "RPBE": 0.48, "ωB97M-V on a cluster": 0.07}, {"member": "1", "r²SCAN+rVV10": -0.21, "CCSD(T) on a cluster": 0.01, "HSE06-D3(BJ)": -0.03, "rev-vdW-DF2": -0.16, "RPBE": 0.28, "ωB97M-V on a cluster": -0.04}, {"member": "2", "note": "Its own record lists a doubt.", "r²SCAN+rVV10": 0.05, "CCSD(T) on a cluster": 0.2, "HSE06-D3(BJ)": 0.05, "rev-vdW-DF2": 0.1, "RPBE": 0.24, "ωB97M-V on a cluster": 0.19}], "agreement": {"margin": 0.03, "all methods but CCSD(T) on a cluster and RPBE and ωB97M-V on a cluster": {"on_each_member's_sign": {"agree": 1, "disagree": 1, "too_close_to_tell": 1}, "on_each_pair's_order": {"agree": 2, "disagree": 0, "too_close_to_tell": 1}}, "all methods": {"on_each_member's_sign": {"agree": 1, "disagree": 2}, "on_each_pair's_order": {"agree": 1, "disagree": 2}}, "HSE06-D3(BJ) against r²SCAN+rVV10": {"on_each_member's_sign": {"agree": 1, "disagree": 1, "too_close_to_tell": 1}, "on_each_pair's_order": {"agree": 2, "disagree": 0, "too_close_to_tell": 1}, "mean_difference": 0.113, "mean_absolute_difference_as_percent_of_the_mean_size": 89.5, "mean_absolute_difference_in_changes_between_members_as_percent_of_their_mean_size": 69.2}, "rev-vdW-DF2 against r²SCAN+rVV10": {"on_each_member's_sign": {"agree": 3, "disagree": 0}, "on_each_pair's_order": {"agree": 3, "disagree": 0}, "mean_difference": 0.0567, "mean_absolute_difference_as_percent_of_the_mean_size": 44.7, "mean_absolute_difference_in_changes_between_members_as_percent_of_their_mean_size": 7.7}, "CCSD(T) on a cluster against r²SCAN+rVV10": {"on_each_member's_sign": {"agree": 1, "disagree": 1, "too_close_to_tell": 1}, "on_each_pair's_order": {"agree": 3, "disagree": 0}, "mean_difference": 0.197, "mean_absolute_difference_as_percent_of_the_mean_size": 155.3, "mean_absolute_difference_in_changes_between_members_as_percent_of_their_mean_size": 26.9}, "RPBE against r²SCAN+rVV10": {"on_each_member's_sign": {"agree": 1, "disagree": 2}, "on_each_pair's_order": {"agree": 1, "disagree": 2}, "mean_difference": 0.427, "mean_absolute_difference_as_percent_of_the_mean_size": 336.8, "mean_absolute_difference_in_changes_between_members_as_percent_of_their_mean_size": 157.7}, "ωB97M-V on a cluster against r²SCAN+rVV10": {"on_each_member's_sign": {"agree": 2, "disagree": 1}, "on_each_pair's_order": {"agree": 3, "disagree": 0}, "mean_difference": 0.167, "mean_absolute_difference_as_percent_of_the_mean_size": 131.6, "mean_absolute_difference_in_changes_between_members_as_percent_of_their_mean_size": 19.2}}}, {"quantity": "the adsorption energy, in eV", "methods_and_checks": ["Plane-wave PAW DFT on slabs in the DFT code, with no zero-point terms. A learned potential proposed the structures, r²SCAN+rVV10 converged them, and any other method is a single point on those. This sort of step missed our check against measurements. Against 4 measured apparent activation energies, of silanes with silica's OH and of water with Al–CH₃, with zero-point terms added, r²SCAN+rVV10 was off by 0.27 eV on average (31% of their mean size), and too low in 2. On the same structures the error was 0.26 eV (30%) in HSE06-D3(BJ), 0.28 eV (33%) in rev-vdW-DF2, 0.48 eV (56%) in RPBE. Of 5 differences over 0.3 eV between those cases, r²SCAN+rVV10 had the right sign in 3, and was off by 0.45 eV (55%) on average. One reference was measured in supercritical CO₂, and one is our slope through two measured rates. No barrier of a metal precursor, or on a nitride, was checked. As a rough test of energies, one molecule's ligand exchanges in r²SCAN+rVV10 released this share of a whole cycle's measured heat, which includes the film's condensation: 72% for Al₂O₃. RPBE has no dispersion term, so can put a state that dispersion binds, as it does a large adsorbed molecule, far too high. The methods' agreement is therefore also counted without it. A value “on a cluster” is a hybrid's on the slab, corrected to the named method on a cluster that is cut from it, and so isn't independent of that hybrid's."], "members": [{"member": "0", "note": "Its own record lists a doubt.", "r²SCAN+rVV10": -1.14, "CCSD(T) on a cluster": -1.02, "HSE06-D3(BJ)": -0.98, "rev-vdW-DF2": -0.98, "RPBE": -0.38, "ωB97M-V on a cluster": -1.01}, {"member": "1", "r²SCAN+rVV10": -1.19, "CCSD(T) on a cluster": -1.09, "HSE06-D3(BJ)": -1.05, "rev-vdW-DF2": -1.06, "RPBE": -0.48, "ωB97M-V on a cluster": -1.12}, {"member": "2", "note": "Its own record lists a doubt.", "r²SCAN+rVV10": -0.86, "CCSD(T) on a cluster": -0.78, "HSE06-D3(BJ)": -0.8, "rev-vdW-DF2": -0.77, "RPBE": -0.36, "ωB97M-V on a cluster": -0.8}], "agreement": {"margin": 0.03, "all methods but CCSD(T) on a cluster and RPBE and ωB97M-V on a cluster": {"on_each_member's_sign": {"agree": 3, "disagree": 0}, "on_each_pair's_order": {"agree": 3, "disagree": 0}}, "all methods": {"on_each_member's_sign": {"agree": 3, "disagree": 0}, "on_each_pair's_order": {"agree": 2, "disagree": 0, "too_close_to_tell": 1}}, "HSE06-D3(BJ) against r²SCAN+rVV10": {"on_each_member's_sign": {"agree": 3, "disagree": 0}, "on_each_pair's_order": {"agree": 3, "disagree": 0}, "mean_difference": 0.12, "mean_absolute_difference_as_percent_of_the_mean_size": 11.3, "mean_absolute_difference_in_changes_between_members_as_percent_of_their_mean_size": 30.3}, "rev-vdW-DF2 against r²SCAN+rVV10": {"on_each_member's_sign": {"agree": 3, "disagree": 0}, "on_each_pair's_order": {"agree": 3, "disagree": 0}, "mean_difference": 0.127, "mean_absolute_difference_as_percent_of_the_mean_size": 11.9, "mean_absolute_difference_in_changes_between_members_as_percent_of_their_mean_size": 21.2}, "CCSD(T) on a cluster against r²SCAN+rVV10": {"on_each_member's_sign": {"agree": 3, "disagree": 0}, "on_each_pair's_order": {"agree": 3, "disagree": 0}, "mean_difference": 0.1, "mean_absolute_difference_as_percent_of_the_mean_size": 9.4, "mean_absolute_difference_in_changes_between_members_as_percent_of_their_mean_size": 12.1}, "RPBE against r²SCAN+rVV10": {"on_each_member's_sign": {"agree": 3, "disagree": 0}, "on_each_pair's_order": {"agree": 2, "disagree": 0, "too_close_to_tell": 1}, "mean_difference": 0.657, "mean_absolute_difference_as_percent_of_the_mean_size": 61.8, "mean_absolute_difference_in_changes_between_members_as_percent_of_their_mean_size": 78.8}, "ωB97M-V on a cluster against r²SCAN+rVV10": {"on_each_member's_sign": {"agree": 3, "disagree": 0}, "on_each_pair's_order": {"agree": 3, "disagree": 0}, "mean_difference": 0.0867, "mean_absolute_difference_as_percent_of_the_mean_size": 8.2, "mean_absolute_difference_in_changes_between_members_as_percent_of_their_mean_size": 21.2}}}, {"quantity": "the reaction energy, in eV", "methods_and_checks": ["Plane-wave PAW DFT on slabs in the DFT code, with no zero-point terms. A learned potential proposed the structures, r²SCAN+rVV10 converged them, and any other method is a single point on those. This sort of step missed our check against measurements. Against 4 measured apparent activation energies, of silanes with silica's OH and of water with Al–CH₃, with zero-point terms added, r²SCAN+rVV10 was off by 0.27 eV on average (31% of their mean size), and too low in 2. On the same structures the error was 0.26 eV (30%) in HSE06-D3(BJ), 0.28 eV (33%) in rev-vdW-DF2, 0.48 eV (56%) in RPBE. Of 5 differences over 0.3 eV between those cases, r²SCAN+rVV10 had the right sign in 3, and was off by 0.45 eV (55%) on average. One reference was measured in supercritical CO₂, and one is our slope through two measured rates. No barrier of a metal precursor, or on a nitride, was checked. As a rough test of energies, one molecule's ligand exchanges in r²SCAN+rVV10 released this share of a whole cycle's measured heat, which includes the film's condensation: 72% for Al₂O₃. RPBE has no dispersion term, so can put a state that dispersion binds, as it does a large adsorbed molecule, far too high. The methods' agreement is therefore also counted without it. A value “on a cluster” is a hybrid's on the slab, corrected to the named method on a cluster that is cut from it, and so isn't independent of that hybrid's."], "members": [{"member": "0", "note": "Its own record lists a doubt.", "r²SCAN+rVV10": -0.02, "HSE06-D3(BJ)": 0.06, "rev-vdW-DF2": 0.03, "RPBE": 0.14}, {"member": "1", "r²SCAN+rVV10": -0.06, "HSE06-D3(BJ)": 0.1, "rev-vdW-DF2": -0.03, "RPBE": 0.13}, {"member": "2", "note": "Its own record lists a doubt. In RPBE another of its products lies lower.", "r²SCAN+rVV10": 0.23, "HSE06-D3(BJ)": 0.29, "rev-vdW-DF2": 0.24, "RPBE": 0.23}], "agreement": {"margin": 0.03, "all methods but RPBE": {"on_each_member's_sign": {"agree": 1, "disagree": 1, "too_close_to_tell": 1}, "on_each_pair's_order": {"agree": 2, "disagree": 1}}, "all methods": {"on_each_member's_sign": {"agree": 1, "disagree": 1, "too_close_to_tell": 1}, "on_each_pair's_order": {"agree": 2, "disagree": 1}}, "HSE06-D3(BJ) against r²SCAN+rVV10": {"on_each_member's_sign": {"agree": 1, "disagree": 1, "too_close_to_tell": 1}, "on_each_pair's_order": {"agree": 2, "disagree": 1}, "mean_difference": 0.1, "mean_absolute_difference_as_percent_of_the_mean_size": 96.8, "mean_absolute_difference_in_changes_between_members_as_percent_of_their_mean_size": 34.5}, "rev-vdW-DF2 against r²SCAN+rVV10": {"on_each_member's_sign": {"agree": 1, "disagree": 0, "too_close_to_tell": 2}, "on_each_pair's_order": {"agree": 3, "disagree": 0}, "mean_difference": 0.03, "mean_absolute_difference_as_percent_of_the_mean_size": 29.0, "mean_absolute_difference_in_changes_between_members_as_percent_of_their_mean_size": 13.8}, "RPBE against r²SCAN+rVV10": {"on_each_member's_sign": {"agree": 1, "disagree": 1, "too_close_to_tell": 1}, "on_each_pair's_order": {"agree": 2, "disagree": 0, "too_close_to_tell": 1}, "mean_difference": 0.117, "mean_absolute_difference_as_percent_of_the_mean_size": 112.9, "mean_absolute_difference_in_changes_between_members_as_percent_of_their_mean_size": 65.5}}}]}